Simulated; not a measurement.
{"formula": "PdP2", "space_group": "C2/c", "property": "surface energy and band edges", "of": {"face": "(1 1 0)", "terminations": ["Pd, with P at 0.79 Å beneath it as cut", "P, with P at 1.03 Å and Pd at 1.29 Å beneath it as cut"]}, "method": {"name": "r²SCAN on a slab, with HSE06 for the band edges that are marked so", "program": "dft", "known_error": "In our tests on ten faces, ionisation energies were on average 0.4 eV off in HSE06 and 0.8 in r²SCAN, and up to 1.1 and 1.7 too low (MgO), and seven faces' affinities 0.3 and 0.4 eV off on average, and up to 0.9 and 1.2; the surface energy is untested."}, "notes": ["The band edges are the crystal's own, and leave out the face's states in the gap, which either side may hold.", "The cut breaks 8.2 Pd–P (2.35 Å) and 4.1 P–P (2.23 Å) bonds per nm², for the two new faces together.", "The slab's two sides differ, so its energy and stress are their means, and any pair of numbers is in the order of the terminations.", "The slab is bare and stoichiometric. A learned potential (PET-OMat) chose its cut and starting positions, from which r²SCAN relaxed it, with its middle held. A reconstruction may have been missed."], "structure": {"cell": {"a": 6.894, "b": 5.864, "c": 5.887, "beta": 121.67}, "sites": [["Pd", "4c", 0.25, 0.25, 0], ["P", "8f", 0.1862, 0.1241, 0.334]], "relaxed_in": "r²SCAN", "starting_structure": "a calculated one from the Materials Project", "slab": {"atoms": 36, "thickness_A": 24.9, "surface_cell": {"a": 4.53, "b": 5.82, "gamma": 68.1}}}, "values": {"mean_surface_energy_J_per_m2": 1.4, "ionisation_energy_eV": [4.57, 5.34], "electron_affinity_eV": [4.01, 4.78], "ionisation_energy_hse06_eV": [4.84, 5.62], "electron_affinity_hse06_eV": [3.84, 4.62], "empty_surface_states_below_conduction_bottom_eV": 0.35, "mean_tensile_surface_stress_averaged_over_directions_N_per_m": 2.1, "outer_atoms_move_out_from_slab_middle_A": [{"Pd": -0.28}, {"P": -0.04}]}, "ground_state": {"method": "r²SCAN", "program": "dft", "energy_above_hull_meV_per_atom": 0, "magnetic_order": "none"}, "notes_on_the_results": {"notes": ["Another cut of this face gives 1.4 J/m², as the mean of its two sides.", "Another cut of this face gives 1.38 J/m².", "The remaining notes are on the crystal's structure and ground state.", "At its size, the gap in r²SCAN is typically 20 to 40% too narrow, by our tests, and can be under half the real one."]}, "run_times": {"this_property": ["The learned potential PET-OMat, first guess at the structure, which DFT may not use (6 atoms): 14 s on 4 vCPUs (AMD EPYC).", "The learned potential PET-OMat, screening and relaxations of candidate slabs, 3 runs (at most 128 atoms): from 40 s (1 face) to 2.1 min (13 faces) on 16 vCPUs, summing to 3.7 min.", "r²SCAN relaxation in a fixed cell, 2 runs (30 atoms, cell with vacuum): 4 s (16 k-points, 5 steps) and 4 s (49 k-points, 4 steps) on one H100 GPU.", "r²SCAN relaxation in a fixed cell, 10 runs (cell with vacuum): from 24 s (48 atoms, 12 k-points, 5 steps) to 4.3 min (72 atoms, 35 k-points, 6 steps) on 16 vCPUs, summing to 13 min.", "r²SCAN single point, 19 runs: from 8 s (12 atoms, 180 k-points) to 6.7 min (72 atoms, 70 k-points, cell with vacuum) on 16 vCPUs, summing to 24 min.", "r²SCAN single point, 4 runs: from 18 s (6 atoms, 315 k-points) to 47 s (30 atoms, 16 k-points, cell with vacuum) on 4 vCPUs, summing to 2.1 min.", "HSE06 single point with band energies (6 atoms, 150 k-points, bands at 10 k-points): 23 s on 16 vCPUs (AMD EPYC).", "r²SCAN single point with band energies, 2 runs (6 atoms, bands at 1 k-point): 6 s (150 k-points) and 7 s (175 k-points) on 4 vCPUs (Intel Xeon).", "r²SCAN single point with band energies, 3 runs (cell with vacuum): from 68 s (48 atoms, 28 k-points, bands at 22 k-points) to 1.9 min (36 atoms, 35 k-points, bands at 38 k-points) on 16 vCPUs (Intel Xeon), summing to 4.9 min.", "HSE06 single point, 5 runs (cell with vacuum): from 70 s (24 atoms, 12 k-points) to 7.1 min (48 atoms, 12 k-points) on 16 vCPUs (Intel Xeon), summing to 15 min.", "Together these used 17 vCPU-hours and 7 s of an H100.", "These runs were for 5 cuts of its faces together."]}}